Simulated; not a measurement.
{"formula": "K2PbThTe4", "space_group": "P2/m", "property": "Bader charges", "method": {"name": "r²SCAN+rVV10, with Bader's analysis of the density", "program": "our DFT code", "known_error": "In our tests on over 100 crystals, our DFT code's and VASP's mean charges of an element differed by 0.01 e in the median, and by about 0.3 e at most, in perchlorates, where our DFT code's match a calculation with all the electrons."}, "notes": ["Sites are numbered by element in the order of the structure's list, and are given only where an element's atoms differ by 0.05 e or more.", "A Bader charge is not an oxidation state: in a salt it's usually smaller, and in an alloy it also counts how the atoms share the space.", "Our own script averages the atoms' charges, and gives any maximum of the density on a bond between two like atoms of a non-metal or metalloid to those atoms.", "The values leave out spin–orbit coupling.", "The remaining notes are on the crystal's structure and ground state.", "With spin–orbit coupling a gap in r²SCAN+rVV10 is usually too narrow, so it needn't be nearer the real one than the gap without."], "caution": "The crystal's structure or ground state is in some doubt; see the notes after the results.", "structure": {"cell": {"a": 8.063, "b": 4.633, "c": 8.455, "beta": 107.96}, "sites": [["K", "1a", 0, 0, 0], ["K", "1e", 0.5, 0.5, 0], ["Pb", "1f", 0, 0.5, 0.5], ["Th", "1g", 0.5, 0, 0.5], ["Te", "2m", 0.2523, 0, 0.7183], ["Te", "2n", 0.27, 0.5, 0.2835]], "relaxed_in": "r²SCAN+rVV10", "starting_structure": "a calculated one from the Alexandria database"}, "values": {"mean_charges_e": {"K": 0.79, "Pb": 0.81, "Th": 2.07, "Te": -1.12}, "charges_of_unlike_sites_e": {"Te1": -1.08, "Te2": -1.15}, "mean_basin_volumes_Å3": {"K": 22.7, "Pb": 27.7, "Th": 24.4, "Te": 50.7}}, "ground_state": {"method": "r²SCAN+rVV10", "program": "our DFT code", "energy_above_hull_meV_per_atom": 3, "magnetic_order": "none"}, "notes_on_the_results": {"notes": ["The remaining notes are on the crystal's structure and ground state.", "Spin–orbit coupling narrows the gap in r²SCAN+rVV10 little, if at all. In our tests on such compounds of Pb, Bi or Po, that gap was typically 20 to 30% narrower than HSE06's, which may itself be too wide."]}, "run_times": {"this_property": ["Our DFT code, r²SCAN+rVV10 single point with Bader charges (8 atoms, 140 k-points): 48 s on 4 vCPUs (Intel Xeon)."]}}